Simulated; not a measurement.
{"formula": "CoAl4B2O10", "space_group": "P2_1/c", "property": "surface energy and band edges", "of": {"face": "(1 0 0)", "termination": "half a plane of Co, with O at 0.28 Å beneath it as cut"}, "method": {"name": "r²SCAN+U (U = 2.3 eV on Co) on a slab, with HSE06 for the band edges that are marked so", "program": "dft", "known_error": "Magnets with a gap are untested, and on ten faces of other crystals ionisation energies were on average 0.8 eV too low in r²SCAN and 0.4 eV off in HSE06, and up to 1.7 and 1.1 too low. No slab in those tests had a U."}, "notes": ["The slab was started in the crystal's magnetic order, and no other was tried at the face.", "The band edges are the crystal's own, and leave out the face's states in the gap.", "The moments are sizes, for each element's outermost atoms, however deep those lie. Each is within a sphere whose radius is about 0.4 of its atom's shortest bond, so a change in that bond at the face changes the value by that alone.", "The cut leaves half of one plane on each side, and a face that ends in a whole plane can have very different values.", "The cut breaks 14.4 Co–O (2.01 to 2.12 Å) and 9.6 Al–O (1.90 Å) bonds per nm², for the two new faces together.", "In the slab's middle, the orbitals that have a U started from the crystal's own filling. Near its faces they went on from a thinner slab's, which had started from that too. The free atoms were slightly shaken. The outer ions' other fillings weren't searched, and one may lie lower.", "The slab is bare and stoichiometric. A learned potential (PET-OMat) chose its cut and starting positions, from which r²SCAN+U relaxed it, with its middle held. A reconstruction may have been missed.", "The remaining notes are on the crystal's structure and ground state.", "The measured crystal that matches it was made under high pressure, and may be only metastable at normal pressure.", "In our tests on oxides, the gap in r²SCAN with a U missed measured ones by 0.5 eV on average, and was about as often too wide as too narrow.", "r²SCAN+U can choose the wrong magnetic order, or give one to a crystal that really has none."], "caution": "Some of these results are doubtful; see the notes after them.", "values": {"surface_energy_J_per_m2": 2.04, "ionisation_energy_eV": 5.53, "electron_affinity_eV": 2.01, "ionisation_energy_hse06_eV": 6.15, "electron_affinity_hse06_eV": 1.32, "gap_at_face_eV": 2.02, "empty_surface_states_below_conduction_bottom_eV": 1.5, "tensile_surface_stress_averaged_over_directions_N_per_m": 2.0, "outer_atoms_move_out_from_slab_middle_A": {"Co": -0.14}, "moment_within_spheres_of_topmost_atoms_μB": {"Co": 2.42}, "their_moment_within_spheres_in_the_crystal_μB": {"Co": 2.56}}, "structure": {"cell": {"a": 7.196, "b": 4.361, "c": 9.524, "beta": 108.32}, "sites": [["Co", "2a", 0, 0, 0], ["Al", "4e", 0.2036, 0.0206, 0.3319], ["Al", "4e", 0.425, 0.0048, 0.1087], ["B", "4e", 0.2093, 0.5706, 0.1492], ["O", "4e", 0.0412, 0.7078, 0.1852], ["O", "4e", 0.2127, 0.6985, 0.0046], ["O", "4e", 0.2192, 0.241, 0.156], ["O", "4e", 0.3799, 0.7424, 0.2575], ["O", "4e", 0.3869, 0.215, 0.9386]], "relaxed_in": "r²SCAN+U (U = 2.3 eV on Co)", "starting_structure": "a measured one from the Crystallography Open Database", "slab": {"atoms": 102, "thickness_A": 20.5, "surface_cell": {"a": 4.36, "b": 9.52, "gamma": 90.0}}}, "ground_state": {"method": "r²SCAN+U", "program": "dft", "energy_above_hull_meV_per_atom": 14, "magnetic_order": "ferromagnetic", "kind_of_order_is_decided_in_this_method": false}, "notes_on_the_results": {"notes": ["In HSE06 the crystal and the slab may have their open shells in different states, so its band edges are less sure.", "The remaining notes are on the crystal's structure and ground state.", "The magnetic order is undecided, since the lowest states are too close to rank with confidence.", "The gap depends on the order: in r²SCAN+U and on the same k-points, another state, with opposed spins and no net moment, has a gap that is 0.09 eV wider."]}, "run_times": {"this_property": ["The learned potential PET-OMat, first guess at the structure, which DFT may not use (34 atoms): 12 s on 4 vCPUs (Intel Xeon).", "The learned potential PET-OMat, screening and relaxations of candidate slabs, 4 runs: from 91 s (at most 96 atoms, 1 face) to 22 min (at most 200 atoms, 11 faces) on 16 vCPUs (AMD EPYC), summing to 29 min.", "r²SCAN+U relaxation in a fixed cell, 8 runs (spin-polarised): from 61 s (34 atoms, 45 k-points, 5 steps) to 3.9 min (68 atoms, 8 k-points, cell with vacuum, 9 steps) on 16 vCPUs (AMD EPYC), summing to 16 min.", "r²SCAN+U single point, 13 runs (spin-polarised): from 10 s (34 atoms, 45 k-points) to 12 min (102 atoms, 78 k-points, cell with vacuum) on 16 vCPUs (AMD EPYC), summing to 25 min.", "r²SCAN+U single point with band energies, 3 runs (spin-polarised): from 13 s (34 atoms, 45 k-points, bands at 1 k-point) to 4.3 min (102 atoms, 15 k-points, bands at 35 k-points, cell with vacuum) on 16 vCPUs (AMD EPYC), summing to 8.0 min.", "r²SCAN+U single point with band energies (34 atoms, 18 k-points, bands at 1 k-point, spin-polarised): 16 s on 4 vCPUs (AMD EPYC).", "HSE06 single point with band energies (34 atoms, 18 k-points, bands at 4 k-points, spin-polarised): 52 s on 16 vCPUs (AMD EPYC).", "HSE06 single point, 2 runs (68 atoms, 6 k-points, spin-polarised, cell with vacuum): 57 to 90 min each on 16 vCPUs (AMD EPYC).", "Together these used 60 vCPU-hours.", "These runs were for 4 cuts of its faces together."]}}